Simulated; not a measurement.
{"formula": "LiNpO2(AsO4)", "space_group": "P-1", "property": "magnetic ground state among collinear orders", "method": {"name": "r²SCAN+U (U = 1 eV on Np)", "program": "dft", "known_error": "Our tests don't give its error for the magnetic order of a compound of Np or Pu, and it can choose the wrong order, or give one to a crystal that really has none."}, "notes": ["The moments are spins alone, and a site's is that within a sphere whose radius is about 0.4 of its atom's shortest bond.", "A label such as Np1 counts that element's sites, in the structure's order.", "The values with spin–orbit coupling rest on a further run, with no atom moved and the spins started along c. All the others leave it out. A small change in an actinide's spin doesn't show that the coupling matters little.", "The moments on neptunium are the spins alone, without the orbital moment, which opposes the spin and is usually as large or larger. The real moments on neptunium, and their order, may be quite different, or they may vanish.", "With spin–orbit coupling a gap in r²SCAN+U is usually too narrow, so it needn't be nearer the real one than the gap without."], "caution": "Some of these results are doubtful; see the notes after them.", "values": {"magnetic_order": "ferromagnetic", "kind_of_order_is_decided_in_this_method": false, "net_moment_μB_per_formula_unit": 1.0, "magnetisation_T": 0.091, "site_moments_μB": {"Np1": 0.79, "Np2": 0.8, "O1": -0.04, "O3": -0.04}, "with_spin_orbit": {"sizes_of_spin_moments_μB": {"Np": 0.73}, "net_spin_moment_μB_per_formula_unit": 0.93}, "without_it_on_the_same_k_points": {"sizes_of_spin_moments_μB": {"Np": 0.8}, "net_spin_moment_μB_per_formula_unit": 1.0}, "list_of_orders": [{"order": "spins opposed in none of the Np1–Np1 pairs at 5.02 Å, all at 5.31 Å and all of the Np1–Np2 pairs at 5.67 Å", "energy_meV_per_magnetic_atom": -0.1}, {"order": "spins opposed in all of the Np1–Np1 pairs at 5.02 Å, none at 5.31 Å and none of the Np1–Np2 pairs at 5.67 Å", "energy_meV_per_magnetic_atom": -0.1}, {"order": "spins opposed in none of the Np1–Np1 pairs at 5.02 Å, none at 5.31 Å and all of the Np1–Np2 pairs at 5.67 Å", "energy_meV_per_magnetic_atom": -0.1}, {"order": "parallel spins", "energy_meV_per_magnetic_atom": 0}]}, "structure": {"cell": {"a": 5.018, "b": 5.314, "c": 10.059, "alpha": 89.79, "beta": 82.8, "gamma": 74.94}, "sites": [["Li", "2i", 0.0473, 0.5575, 0.2301], ["Np", "1a", 0, 0, 0], ["Np", "1h", 0.5, 0.5, 0.5], ["As", "2i", 0.4193, 0.9795, 0.2575], ["O", "2i", 0.1802, 0.5072, 0.5995], ["O", "2i", 0.1925, 0.1697, 0.1633], ["O", "2i", 0.2371, 0.6955, 0.0164], ["O", "2i", 0.268, 0.1501, 0.8348], ["O", "2i", 0.2886, 0.7388, 0.3257], ["O", "2i", 0.4648, 0.1675, 0.3808]], "relaxed_in": "r²SCAN+U (U = 1 eV on Np)", "starting_structure": "a guess, made by putting other elements into another crystal's structure, and relaxing or resizing it with learned potentials"}, "ground_state": {"method": "r²SCAN+U", "program": "dft", "energy_above_hull_meV_per_atom": 0}, "notes_on_the_results": {"notes": ["By their coarse meshes of k-points, the list's energies can be several meV off.", "The lowest orders that were compared lie within 1 meV per magnetic atom of each other, so in this method the crystal would order only below about 10 K, if at all, unless other pairs of spins couple more strongly.", "The magnetic order is undecided, since the lowest states are too close to rank with confidence. One of them has opposed spins and no net moment, and the values are for another.", "No state is clearly lower than this one, of those found from 13 collinear starts. The list's distances and energies, per Np, are from rougher runs with fewer k-points, on the structure relaxed from parallel spins. With the full k-points, and relaxed only where that promised a gain, the best other state lies 0.1 meV per Np lower. That is so slight that parallel spins are shown by convention. The gap depends on the order: in r²SCAN+U and on the same k-points, another state, with opposed spins and no net moment, has a gap that is 0.14 eV wider. The list leaves out further states, from −0.1 up.", "The electrons with a U may settle in several states, and this is the lowest that a search found in this cell."]}}